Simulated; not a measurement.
{"formula": "Mg3AgAu2", "space_group": "P-3m1", "property": "Mössbauer parameters", "of": {"nucleus": "197Au"}, "method": {"name": "r²SCAN", "program": "dft", "known_error": "Those of linear gold(I) were 11 to 38% too small, and those of square-planar gold(III) up to 1.9 mm/s off, most of all where the measured one is near zero."}, "notes": ["Spin–orbit coupling is left out, which can move the gradients at and beside Au. In our tests it moved some heavy elements' by next to nothing, and Bi's in Bi₂Se₃ by over half.", "The line was fitted to shifts from −1.47 to +2.45 mm/s, so one outside that range may be further off."], "caution": "Some of these results are doubtful; see the notes after them.", "values": {"sites": {"Au1": {"isomer_shift_mm_per_s": null, "quadrupole_splitting_mm_per_s": 0.09}, "Au2": {"isomer_shift_mm_per_s": null, "quadrupole_splitting_mm_per_s": 0.15}, "Au3": {"isomer_shift_mm_per_s": null, "quadrupole_splitting_mm_per_s": null}}}, "structure": {"cell": {"a": 4.642, "c": 11.333}, "sites": [["Mg", "2c", 0, 0, 0.2473], ["Mg", "2d", "1/3", "2/3", 0.0789], ["Mg", "2d", "1/3", "2/3", 0.5807], ["Ag", "2d", "1/3", "2/3", 0.3305], ["Au", "1a", 0, 0, 0], ["Au", "1b", 0, 0, 0.5], ["Au", "2d", "1/3", "2/3", 0.8258]], "relaxed_in": "r²SCAN", "starting_structure": "a calculated one from the Alexandria database"}, "ground_state": {"method": "r²SCAN", "program": "dft", "energy_above_hull_meV_per_atom": 0, "magnetic_order": "none"}, "notes_on_the_results": {"notes": ["The parameters are for atoms at rest. Velocities are for the γ ray of 77.3 keV. The splitting has the sign of eQVzz, for the ground level's tabulated quadrupole moment Q of +547 mb (Stone, IAEA, INDC(NDS)-0833, 2021). A site's number counts its element's sites in the structure's order.", "At Au1 the isomer shift comes out as +4.40 mm/s.", "At Au1, a coarser mesh of k-points changes the quadrupole splitting by 0.08 mm/s.", "So its gradient, in 10²¹ V/m², isn't given as a value: Vzz = +0.82 along c (towards a neighbouring Mg) and η = 0.", "At Au2 the isomer shift comes out as +4.62 mm/s.", "At Au2, a coarser mesh of k-points changes the quadrupole splitting by 0.05 mm/s.", "So its gradient, in 10²¹ V/m², isn't given as a value: Vzz = +1.40 along c (towards a neighbouring Mg) and η = 0.", "At Au3 the isomer shift comes out as +4.34 mm/s.", "At Au3 the quadrupole splitting comes out as 0.04 mm/s in size. That isn't given as a value, since a coarser mesh of k-points changes it by 0.15 mm/s.", "By Löwdin's projections in the DFT code, Au1's d orbitals hold 9.84 electrons, and dxy + dx²−y² − (dxz + dyz)/2 − dz² is 0.00, with z along the axis of Vzz; Au2's d orbitals hold 9.82 electrons, and dxy + dx²−y² − (dxz + dyz)/2 − dz² is 0.00, with z along the axis of Vzz. These counts move charge from anions to cations, so they compare only between sites with like neighbours, and to about 0.03 electron. A positive imbalance makes Vzz more positive, but uneven p orbitals, which aren't counted, often outweigh it.", "The isomer shift is against a source in Pt, from the density at the nucleus by a straight line that is fitted to the measured shifts of 12 sites. It misses those by nearly a fifth of their range, so the shift isn't given as a value."]}, "run_times": {"this_property": ["r²SCAN single point with electric field gradients (12 atoms, 1,125 k-points): 63 s on 4 vCPUs (Intel Xeon).", "r²SCAN single point with electric field gradients on a coarser k-mesh as a check (12 atoms, 540 k-points): 28 s on 4 vCPUs (Intel Xeon).", "r²SCAN single point (12 atoms, 540 k-points): 38 s on 4 vCPUs (AMD EPYC).", "Together these used 8.6 vCPU-minutes."]}}